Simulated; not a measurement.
{"formula": "CaIn2F6", "space_group": "C2/c", "property": "refractive index and optical absorption", "method": {"name": "r²SCAN by independent particles, moved to HSE06's gap, without excitons, local fields, phonons or spin–orbit coupling", "program": "dft", "known_error": "In our tests on 54 crystals with direct gaps over 1.2 eV, it missed the refractive index measured below the gap by 3% on average, while Abbe numbers were about a quarter too high, and absorption near the edge was often only half the measured."}, "notes": ["The onsets rest on HSE06's gap, which is too narrow in such halides, and leave out excitons, which lower a real edge and so take back part of that error. In our tests on five, that gap lay from 1.5 eV under the measured edge of absorption to 0.3 above it.", "Coordinates of k are in the reciprocal axes of the conventional cell.", "The remaining notes are on the crystal's structure and ground state.", "The gap of a halide in r²SCAN is typically 25 to 35% too narrow, by our tests."], "structure": {"cell": {"a": 7.491, "b": 13.956, "c": 5.615, "beta": 119.05}, "sites": [["Ca", "4e", 0, 0.0949, 0.25], ["In", "8f", 0.1176, 0.356, 0.0274], ["F", "8f", 0.1154, 0.1962, 0.0248], ["F", "8f", 0.1803, 0.3401, 0.4349], ["F", "8f", 0.1859, 0.0299, 0.7374]], "relaxed_in": "r²SCAN", "starting_structure": "a calculated one from the Alexandria database"}, "values": {"refractive_index_at_long_wavelengths": 1.73, "electronic_permittivity": 3.0, "refractive_index_at_589_nm": 1.78, "refractive_index_at_589_nm_by_polarisation": {"along a": 1.7, "along b": 1.71, "perpendicular to the ab plane": 1.93}, "birefringence_at_long_wavelengths": 0.173, "birefringence_at_589_nm": 0.23, "abbe_number": 19, "onset_of_direct_absorption_at_1_per_μm_eV": 4.12, "onset_above_band_gap_eV": 0.09, "onset_of_direct_absorption_at_10_per_μm_eV": 4.15, "direct_absorption_at_589_nm_per_μm": 0, "efficiency_of_an_ideal_solar_cell_0.5_μm_thick_by_direct_absorption_percent": 0.0}, "ground_state": {"method": "r²SCAN", "program": "dft", "energy_above_hull_meV_per_atom": 30, "magnetic_order": "none"}, "notes_on_the_results": {"notes": ["Every transition is moved up by 0.70 eV, which makes the least direct gap 4.12 eV, as in HSE06. The band gap in HSE06 is 4.02 eV, and without phonons nothing is absorbed between the two.", "The transition across r²SCAN's least direct gap, at a point near k = (0.52, 0, −0.43), is allowed: its Kane energy 2|p|²/m is 1.94 eV, as a mean over polarisations.", "Some polarisation reaches 1 per μm at 4.12 eV, and at 4.48 eV all of them do, a spread of 0.36 eV. The first polarisation lies nearly perpendicular to the ab plane and the last along a, 88° apart.", "Up to 11 eV, the mean ε₂, smoothed by 0.1 eV, has peaks of 3.6 at 4.8 eV, 1.4 at 6.2 eV, 2.0 at 8.0 eV and 1.7 at 9.2 eV."]}, "run_times": {"this_property": ["HSE06 single point with band energies (18 atoms, 24 k-points, bands at 5 k-points): 20 s on 16 vCPUs (AMD EPYC).", "r²SCAN single point with independent-particle optics (18 atoms, 75 k-points, 143 bands, k·p interpolation between the k-points): 69 s on 4 vCPUs (AMD EPYC).", "r²SCAN single point with independent-particle optics (18 atoms, 75 k-points, 1 k-point for the optics, 39 empty bands): 17 s on 4 vCPUs (AMD EPYC).", "Together these used 11 vCPU-minutes."]}}